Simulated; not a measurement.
{"formula": "Rb2NiMnS4", "space_group": "Fddd", "property": "relaxed structure and formation energy", "method": {"name": "r²SCAN+rVV10", "program": "dft", "known_error": "On compounds with a large volume per atom in our tests, it missed measured formation enthalpies by 0.06 eV per atom and volumes by 1.7% on average. Its competing phases and elements may have used any of our builds. Put on one zero, their energies agreed within 0.13 meV per atom in nine of ten, but about one magnetic run in fifty ended in another state."}, "notes": ["A learned potential took the relaxation's first steps, and DFT finished it. No distortion of lower symmetry was looked for, except any that an order of spins or orbitals brings, so the crystal may be unstable against one.", "The hull is built from a list of measured and predicted phases of these elements, in the same method. Most of those were relaxed by a learned potential and then loosely by DFT, which in a few left the potential's cell as it was.", "In our tests the cohesive energies of 22 transition metals missed by 0.4 eV per atom on average, and a compound carries its elements' errors in proportion.", "The states at the Fermi level are averaged over about 0.1 eV.", "Our list of phases has no other structure of this formula, so none was compared.", "Without a U, r²SCAN+rVV10 can turn an insulating sulfide or selenide with moments into a metal, as r²SCAN did GaV₄S₈ in our tests, though most such metals had no gap in HSE06 either.", "r²SCAN+rVV10 can give a metal moments that are too large, or that the real one lacks, and can choose the wrong order."], "structure": {"origin_choice": 2, "cell": {"a": 5.416, "b": 12.986, "c": 23.162}, "sites": [["Rb", "16g", 0.125, 0.125, 0.3027], ["Ni", "8a", 0.125, 0.125, 0.125], ["Mn", "8b", 0.125, 0.125, 0.625], ["S", "32h", 0.1223, 0.281, 0.8224]], "relaxed_in": "r²SCAN+rVV10", "before_relaxation": {"source": "a calculated one from the Alexandria database", "space_group": "Fddd", "origin_choice": 2, "cell": {"a": 5.224, "b": 13.697, "c": 23.546}, "sites": [["Rb", "16g", 0.125, 0.125, 0.3027], ["Ni", "8a", 0.125, 0.125, 0.125], ["Mn", "8b", 0.125, 0.125, 0.625], ["S", "32h", 0.1148, 0.2842, 0.8229]]}}, "values": {"formation_energy_eV_per_atom": -0.982, "energy_above_hull_meV_per_atom": 54, "cohesive_energy_eV_per_atom": 3.77, "band_gap_eV": 0.0, "states_at_fermi_level_per_eV_per_atom": 0.35, "unenhanced_sommerfeld_coefficient_mJ_per_K2_per_mol_of_atoms": 0.82, "density_g_per_cm3": 3.37, "volume_Å3_per_atom": 25.45, "magnetic_order": "antiferromagnetic", "kind_of_order_is_decided_in_this_method": true, "net_moment_μB_per_formula_unit": 0.0, "dimensions_of_bonding": 3, "is_polar": false, "nearest_neighbours_Å": {"Mn–S": 2.18, "Ni–S": 2.2, "Rb–S": 3.4}, "neighbours": {"Rb": "8 S at 3.40 to 3.53 Å", "Ni": "4 S at 2.20 Å and 2 Mn at 2.71 Å [NiS₄ tetrahedron, angles 103 to 113°]", "Mn": "4 S at 2.18 Å and 2 Ni at 2.71 Å [MnS₄ tetrahedron, angles 104 to 112°]", "S": "1 Mn at 2.18 Å, 1 Ni at 2.20 Å (Mn–S–Ni 76°) and 4 Rb at 3.40 to 3.53 Å"}, "shortest_distances_of_other_pairs_Å": {"Rb–Ni": 3.9, "Rb–Mn": 3.9}, "lowest_mixture_of_other_formulas": [{"formula": "Rb2Mn3S4", "space_group": "Ibam", "share_of_atoms": 0.375, "formation_energy_eV_per_atom": -1.315, "structure_is_from": "the Materials Project"}, {"formula": "Rb2Ni3S4", "space_group": "Fmmm", "share_of_atoms": 0.3, "formation_energy_eV_per_atom": -0.879, "structure_is_from": "the Materials Project"}, {"formula": "Rb2S3", "space_group": "Cmc2_1", "share_of_atoms": 0.25, "formation_energy_eV_per_atom": -0.976, "structure_is_from": "the Materials Project"}, {"formula": "NiS2", "space_group": "Pa-3", "share_of_atoms": 0.075, "formation_energy_eV_per_atom": -0.46, "structure_is_from": "the Materials Project"}], "energy_above_that_mixture_meV_per_atom": 54}, "notes_on_the_results": {"notes": ["Through its 4 S, Ni shares edges with 2 Mn. Through its 4 S, Mn shares edges with 2 Ni. That count leaves out Rb.", "The formation energy is relative to bcc Rb, ferromagnetic fcc Ni, antiferromagnetic δ-Mn (lower in r²SCAN+rVV10 than its usual form) and orthorhombic S₈."]}, "run_times": {"relaxation_and_ground_state": ["The learned potential PET-OMat, first guess at the structure, which DFT may not use (16 atoms): 9 s on 4 vCPUs (AMD EPYC).", "r²SCAN+rVV10 single point (16 atoms, 20 k-points, spin-polarised): 9.3 min on 4 vCPUs (Intel Xeon).", "r²SCAN+rVV10 relaxation (16 atoms, 160 k-points, spin-polarised, 8 steps): 24 s on 16 vCPUs (AMD EPYC).", "r²SCAN+rVV10 single point, 18 runs: from 17 s (16 atoms, 162 k-points, light settings) to 75 s (32 atoms, 80 k-points, spin-polarised, light settings) on 16 vCPUs, summing to 12 min.", "r²SCAN+rVV10 single point with band energies (16 atoms, 320 k-points, bands at 130 k-points, spin-polarised): 99 s on 16 vCPUs (Intel Xeon).", "Together these used 4.4 vCPU-hours."]}}